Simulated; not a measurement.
{"formula": "ScNbPd2Sn2", "space_group": "Pmn2_1", "property": "orbital make-up of the electronic states", "method": {"name": "r²SCAN, with Löwdin's projections of the states", "program": "our DFT code", "known_error": "In our tests on 61 crystals, our DFT code and VASP agreed within 0.05 eV on a centre and 1 point on a share nine times in ten, but another choice of orbitals often changes a share by 10 to 60% of itself, and typically moves a centre by 0.1 eV, or by 0.3 for an early metal's d and 0.7 for a metal's p."}, "notes": ["Our DFT code projects the states on free atoms' orbitals, made orthogonal by Löwdin's method, and our own script averages over energy, so counts and shares are approximate.", "A shell's centre is the mean energy of the middle 80% of its filled states, over all its element's atoms, and its marks are the means around their 10% and 90% points. Its count includes its share of the bonds, so a formally empty shell has one too.", "Energies are from the valence-band top, and states are counted down to −12 eV, or −17 for Sc 3d, Nb 4d, Sn 5s and Sn 5p. A shell may have gaps between its marks, so its centre is a mean and needn't be a level. Weight in a distant band can pull a mark far out, and the centre too.", "The shares of the highest filled and the lowest empty state are means over any states that are degenerate with them. Those within 0.3 eV can differ, since a flatter band nearby can outweigh that state.", "The rest of the states lies in shells that aren't named, such as most elements' outer s, or in no orbital, as between the atoms. Most metals' empty p shells aren't projected on, so their neighbours' counts and shares take in part of that weight.", "The d shell of Sc is wide enough to take in part of the neighbours' states, so its weight in the filled states can be too high.", "These states are calculated without spin–orbit coupling, which would split Sn 5p.", "The remaining notes are on the crystal's structure and ground state.", "In an intermetallic compound, boride, carbide or silicide of a transition metal, the gap in r²SCAN can be too wide as well as too narrow."], "caution": "The crystal's structure or ground state is in some doubt; see the notes after the results.", "structure": {"cell": {"a": 4.429, "b": 8.897, "c": 6.283}, "sites": [["Sc", "2a", 0, 0.1219, 0], ["Nb", "2a", 0, 0.6265, 0.0069], ["Pd", "2a", 0, 0.3834, 0.2615], ["Pd", "2a", 0, 0.8659, 0.2456], ["Sn", "2a", 0, 0.1254, 0.4949], ["Sn", "2a", 0, 0.6259, 0.5109]], "relaxed_in": "r²SCAN", "starting_structure": "a calculated one from the Open Quantum Materials Database"}, "values": {"filled_shells": {"Sc 3d": {"electrons_per_atom": 1.8, "centre_eV": -1.88, "lower_mark_eV": -5.4, "upper_mark_eV": -0.4}, "Nb 4d": {"electrons_per_atom": 4.1, "centre_eV": -2.24, "lower_mark_eV": -5.4, "upper_mark_eV": -0.6}, "Pd 4d": {"electrons_per_atom": 9.2, "centre_eV": -4.05, "lower_mark_eV": -5.0, "upper_mark_eV": -2.8}, "Sn 5s": {"electrons_per_atom": 1.4, "centre_eV": -7.67, "lower_mark_eV": -8.8, "upper_mark_eV": -3.0}, "Sn 5p": {"electrons_per_atom": 3.0, "centre_eV": -2.59, "lower_mark_eV": -5.0, "upper_mark_eV": -0.7}}, "shares_within_0.3_eV_of_the_valence_band_top_percent": {"Nb 4d": 39, "Sc 3d": 29, "Sn 5p": 19, "Pd 4d": 7, "Sn 5s": 1, "the rest": 5}, "shares_within_0.3_eV_of_the_conduction_band_bottom_percent": {"Nb 4d": 53, "Pd 4d": 18, "Sn 5p": 15, "Sc 3d": 11, "the rest": 3}, "shares_of_the_highest_filled_state_percent": {"Sc 3d": 35, "Nb 4d": 30, "Sn 5p": 22, "Pd 4d": 9, "the rest": 4}, "shares_of_the_lowest_empty_state_percent": {"Nb 4d": 49, "Pd 4d": 20, "Sn 5p": 16, "Sc 3d": 13, "the rest": 2}}, "ground_state": {"method": "r²SCAN", "program": "our DFT code", "energy_above_hull_meV_per_atom": 12, "magnetic_order": "none"}, "notes_on_the_results": {"notes": ["The remaining notes are on the crystal's structure and ground state.", "The crystal lies 12 meV per atom above another structure of this formula, one from our own calculations in space group I-42d."]}, "run_times": {"this_property": ["Our DFT code, r²SCAN single point with density of states (12 atoms, 140 k-points, 819-point k-mesh for the density of states): 56 s on 16 vCPUs (AMD EPYC)."]}}